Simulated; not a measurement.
{"film": "amorphous Ga–Zn oxide (Ga:Zn = 2:1)", "defect": "one added H", "method": "Plane-wave PAW DFT in VASP 6.6.1, with the potentials In_d, Ga_d_GW, Zn, O and H, at 450 eV, in a periodic amorphous cell of about 72 metal atoms, made self-consistent at the one k-point (¼, ¼, ¼). Each run begins with a rough one in PBEsol, which in a charged cell gives a BRMIX warning, as it starts from neutral atoms. Every run is a single point at a structure that r²SCAN relaxed in our DFT code, in a cell that a learned potential had quenched. A defect's structure is a minimum from a search about one site. It needn't be the lowest there, nor its charge the stable one. The cell has one defect for about 100 O, and a uniform background cancels any charge. Its O are matched to the perfect film's by the least movement, which also names any vacant site, and a distance from the defect is from the nearest of that site and its H. r²SCAN and LAK are meta-GGAs, and HSE06 is a screened hybrid. A shift is a core electron's binding energy, as XPS sees it, less its element's mean in the perfect cell. An initial-state shift has no hole, and is that of the depth of r²SCAN's 1s level, for the metals too. A shift with the hole comes from the cost in total energy of taking an electron from one atom's O 1s, In 3d, Ga 2p or Zn 2p shell and out of the cell, while the valence electrons relax, without spin, and the atoms and the other core electrons are held. That cost less the 1s level's depth is set against its mean over eight O, or two atoms of that metal, drawn at random from the perfect cell, and the difference is added to the initial-state shift. A defect's cell is aligned with the perfect one on the levels of the half of the atoms that lie furthest from the defect. The atoms described are any hydroxyl's O, the nearest metal to any H on metal and, where electrons are trapped, the nearby metal or pair of metals whose spheres gain most s electrons in r²SCAN. Beside an H, those must also match the metals that hold the electrons in our DFT code. If that leaves no O or no metal, the most changed one is added, which is that within 4 Å whose 1s level the defect moves most, up or down. In, Ga and Zn count as bonded to O within 2.65, 2.35 and 2.5 Å, and to H within 2.45, 2.2 and 2.25, and H to O within 1.3.", "film's_making": "The film is modelled by 8 cubic, periodic and stoichiometric cells of 168 atoms, with no surface and no hydrogen of their own. A learned potential cooled each from a melt, at 10 K/ps from 1,900 to 700 K, at no pressure. r²SCAN relaxed the cells to zero pressure, though a cube keeps a shear stress of about 1 GPa, and aged them: it put a vacancy (neutral, and +2) or a proton at each O, or a hydride beside each metal atom, relaxed, undid that and relaxed again, and kept any form that was over 0.04 eV lower with no O–O or metal–metal bond. A wider search can still find lower ones. A sputtered or ALD film isn't made so, and its structure may differ.", "known_errors": "An initial-state shift can have the wrong sign beside a defect: in our first 450 or so defects, r²SCAN's hole added 0.4 to 1.0 eV at a hydroxyl, and took 0.3 to 1.0 eV from a metal with trapped electrons, 0.2 ± 0.1 from a hydride's metal and 0.1 ± 0.2 from an O beside a vacancy. Beside a charged defect that was alone, with no free carriers, the shifts would be roughly 0.2 eV higher for each positive charge and lower for each negative one, which can be 100% of them, and that isn't added. The few drawn atoms leave the zero of the shifts with a hole unsure by about 0.04 eV, or 8% of a shift of 0.5 eV. In five defects' cells, a cutoff of 600 eV or four k-points moved r²SCAN's shifts by at most 0.01 eV, or 2% of their mean size. Between gases, such shifts were within about 5% of those of PySCF with all electrons, though each metal had only two or three gases. No larger cell was tried, and no second code has repeated a film.", "lab_check": "Against hydroxyls' measured O 1s shifts in eight crystalline hydroxides and oxyhydroxides, r²SCAN's were 14% (0.16 eV) off on average, mostly too small, which passes our bar of 25%. LAK's and HSE06's were 12% off. In amorphous InGaZnO₄, ZnGa₂O₄ and ZnAl₂O₄, seven separations of O 1s from a metal's line, less the same in that metal's own oxide, were 92% (0.23 eV) off in r²SCAN, which misses that bar, though the sources themselves scatter by 0.1 to 0.3 eV. The shifts of metal–metal bonds in GaSe and InSe had the right sign and were 33% too small, but are too few for a test. No shift at a vacancy or a hydride was checked.", "series": "XPS shifts: added H atoms in amorphous Ga–Zn oxide (Ga:Zn = 2:1)", "cell": {"name": "cell 7, site 140", "atoms_with_no_defect": "Ga48 Zn24 O96", "side_Å": 12.9, "film's_density_g/cm³": 5.08}, "charge": "−1", "hydrogen_is": "H on metal", "atoms_within_4_Å_of_the_defect_or_described_below,_by_their_numbers_in_this_cell,_xyz_in_Å": "H 168: 0.00 0.00 0.00; Ga 44: 0.63 -1.45 0.13; Zn 54: -0.96 -0.47 -2.24; O 142: -1.93 1.01 -1.30; O 149: 0.31 -2.11 -1.68; O 77: 1.31 -1.49 1.90; O 89: -0.70 -2.64 0.92; Zn 70: -1.41 0.68 2.51; O 137: 2.36 1.66 0.79; O 144: 2.51 -1.59 -0.56; O 148: -0.32 2.30 2.01; Zn 59: -3.08 -0.23 -0.29; Zn 68: 2.38 0.10 2.18; Ga 18: 1.04 2.94 0.98; Ga 14: -1.61 2.78 -0.89; O 140: 0.18 3.27 -0.68; O 75: -2.92 -0.28 1.63; O 145: 0.44 0.35 -3.34; O 113: -2.65 -1.57 -1.69; Ga 26: -0.28 -2.36 2.79; O 134: -0.61 -0.67 3.74; Ga 19: 2.11 -2.33 -2.24", "about_this_form": ["This form came from a search for H on metal, which usually isn't the lowest at this charge: in r²SCAN a hydroxyl beside a metal–metal bond is often lower."], "atoms": [{"line": "O 1s of atom 89", "is": "the most changed O within 4 Å", "neighbours_(and_how_many_O_each_metal_has)": "Ga at 1.83 Å (4 O), Ga at 1.94 Å (5 O), Ga at 1.95 Å (4 O)", "from_the_defect_Å": 2.88, "in_the_perfect_film": "Ga at 1.86 Å (4 O), Ga at 1.87 Å (4 O), Ga at 1.91 Å (4 O)", "moved_from_there_Å": 0.42, "initial-state_shift_in_r²SCAN_eV": -0.41, "of_which_the_change_from_the_perfect_film_eV": -0.77, "shift_with_the_hole_eV": {"r²SCAN": -0.48, "LAK": -0.49, "HSE06": -0.5}}, {"line": "Ga 2p of atom 44", "is": "the nearest metal to an H on metal", "neighbours": "O at 1.90, 1.95, 1.95 and 2.01 Å; H at 1.59 Å; nearest metal Ga at 2.92 Å", "from_the_defect_Å": 1.59, "in_the_perfect_film": "O at 1.78, 1.85, 1.86 and 1.90 Å; nearest metal Ga at 2.85 Å", "moved_from_there_Å": 0.16, "initial-state_shift_in_r²SCAN_eV": -0.65, "of_which_the_change_from_the_perfect_film_eV": -0.61, "shift_with_the_hole_eV": {"r²SCAN": -0.79, "LAK": -0.78, "HSE06": -0.85}}], "other_atoms_within_4_Å": {"columns": "the atom (and its neighbours), its distance from the defect in Å, its initial-state shift in r²SCAN, and the change in that from the perfect film, in eV", "rows": ["Zn 54 (5 O) 2.48 -0.14 -0.04", "O 142 (Ga2Zn2, was GaZn2) 2.54 -0.31 0.22", "O 149 (Ga2Zn2) 2.71 -0.52 -0.65", "O 77 (Ga2Zn2, was GaZn2) 2.75 -0.86 -0.32", "Zn 70 (4 O) 2.96 0.57 0.35", "O 137 (Ga2Zn) 2.99 0.38 0.26", "O 144 (Ga3) 3.03 -0.19 -0.49", "O 148 (Ga2Zn2) 3.07 0.14 0.19", "Zn 59 (4 O) 3.11 0.14 0.04", "Zn 68 (5 O) 3.23 -0.09 0.04", "Ga 18 (4 O) 3.27 0.28 0.21", "Ga 14 (4 O) 3.33 0.33 0.21", "O 140 (Ga3) 3.34 0.80 0.23", "O 75 (GaZn3) 3.35 0.47 0.08", "O 145 (Ga2Zn) 3.39 -0.25 -0.03", "O 113 (GaZn2) 3.51 -0.41 -0.15", "Ga 26 (5 O, was 4 O) 3.66 -0.54 -0.49", "O 134 (Ga2Zn2) 3.84 0.21 0.02", "Ga 19 (5 O) 3.86 0.11 -0.35"]}, "initial-state_shifts_in_r²SCAN_of_the_cell's_96_O": {"mean_change_from_the_perfect_film_of_the_12_within_4_Å_eV": -0.12, "greatest_eV": {"here": 1.21, "at_the_same_sites_in_the_perfect_film": 1.2}, "number_over_+0.8_eV": {"here": 2, "at_the_same_sites_in_the_perfect_film": 4}}, "rough_addition_to_the_shifts_beside_the_defect_if_it_were_alone,_with_no_background_or_free_carriers,_as_a_point_charge_in_the_film's_calculated_static_permittivity_eV": -0.25, "mean_seconds_for_one_hole_on_16_vCPUs,_with_the_last_two_starting_from_r²SCAN's_orbitals": {"the start in PBEsol": 187, "r²SCAN": 235, "LAK": 286, "HSE06": 2483}, "run_times": ["r²SCAN ground state, with core levels and field gradients, in VASP, 2 runs (168 to 169 atoms): 568 to 577 s each on 16 vCPUs (AMD EPYC, Intel Xeon).", "single points with a core hole in r²SCAN, then LAK, then HSE06, in VASP, 2 runs (169 atoms): 3,098 to 3,288 s each on 16 vCPUs (AMD EPYC, Intel Xeon).", "LAK ground state, with core levels and field gradients, in VASP (169 atoms): 858 s on 16 vCPUs (AMD EPYC).", "HSE06 ground state, with core levels and field gradients, in VASP (169 atoms): 2,089 s on 16 vCPUs (Intel Xeon)."]}